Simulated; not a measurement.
{"formula": "Ti6Fe5Ni", "space_group": "Cmmm", "property": "relaxed structure and formation energy", "method": {"name": "r²SCAN", "program": "dft", "known_error": "On magnetic metals in our tests, it missed measured formation enthalpies by 0.08 eV per atom and volumes by 2% on average. Its competing phases and elements may have used any of our builds. Put on one zero, their energies agreed within 0.13 meV per atom in nine of ten, but about one magnetic run in fifty ended in another state."}, "notes": ["A learned potential took the relaxation's first steps, and DFT finished it. No distortion of lower symmetry was looked for, except any that an order of spins or orbitals brings, so the crystal may be unstable against one.", "The hull is built from a list of measured and predicted phases of these elements, in the same method. Most of those were relaxed by a learned potential and then loosely by DFT, which in a few left the potential's cell as it was.", "In our tests the cohesive energies of 22 transition metals missed by 0.4 eV per atom on average, and a compound carries its elements' errors in proportion.", "The states at the Fermi level are averaged over about 0.1 eV.", "A label such as Ti1 counts that element's sites, in the structure's order.", "The formation energy is relative to ω-Ti (lower in r²SCAN than its usual form), ferromagnetic bcc Fe and ferromagnetic fcc Ni.", "Our list of phases has no other structure of this formula, so none was compared.", "r²SCAN puts the magnetic metals Cr, Fe and Co too low in energy beside many of their compounds, so one that has been made can seem unstable, most of all where that element is among its competing phases. In our tests, the formation energies of CoSb, Co₂P, Zr₂Co, HfCo₂, FeGe, FeSi and Cr₃Si lay about 0.1 to 0.2 eV per atom above measured ones, but those of Pt's alloys with Cr or Fe (CrPt₃, FePt, FePt₃ and Fe₃Pt) lay about as far below.", "r²SCAN can give a metal moments that are too large, or that the real one lacks, and can choose the wrong order."], "structure": {"cell": {"a": 4.21, "b": 12.622, "c": 5.956}, "sites": [["Ti", "4k", 0, 0, 0.2446], ["Ti", "8n", 0, 0.331, 0.2486], ["Fe", "2b", 0.5, 0, 0], ["Fe", "4i", 0, 0.1666, 0], ["Fe", "4j", 0, 0.1651, 0.5], ["Ni", "2c", 0.5, 0, 0.5]], "relaxed_in": "r²SCAN", "before_relaxation": {"source": "a calculated one from the Alexandria database", "space_group": "Cmmm", "cell": {"a": 4.202, "b": 12.578, "c": 5.901}, "sites": [["Ti", "4k", 0, 0, 0.2472], ["Ti", "8n", 0, 0.332, 0.2497], ["Fe", "2b", 0.5, 0, 0], ["Fe", "4i", 0, 0.1668, 0], ["Fe", "4j", 0, 0.1664, 0.5], ["Ni", "2c", 0.5, 0, 0.5]]}}, "values": {"formation_energy_eV_per_atom": -0.243, "energy_above_hull_meV_per_atom": 14, "cohesive_energy_eV_per_atom": 4.92, "band_gap_eV": 0.0, "states_at_fermi_level_per_eV_per_atom": 0.49, "unenhanced_sommerfeld_coefficient_mJ_per_K2_per_mol_of_atoms": 1.16, "density_g_per_cm3": 6.56, "volume_Å3_per_atom": 13.19, "magnetic_order": "ferrimagnetic", "kind_of_order_is_decided_in_this_method": true, "net_moment_μB_per_formula_unit": 2.03, "dimensions_of_bonding": 3, "is_polar": false, "nearest_neighbours_Å": {"Ti–Fe": 2.55, "Ti–Ni": 2.6}, "neighbours": {"Ti1": "6 Fe (4 at 2.56 and 2 at 2.58 Å), 2 Ni at 2.60 Å and 6 Ti (1 at 2.91, 4 at 3.00 and 1 at 3.04 Å)", "Ti2": "7 Fe at 2.55 to 2.60 Å, 1 Ni at 2.61 Å and 6 Ti at 2.93 to 3.00 Å", "Fe1": "8 Ti (4 at 2.56 and 4 at 2.60 Å), 4 Fe at 2.98 Å and 2 Ni at 2.98 Å", "Fe2": "8 Ti (2 at 2.55, 2 at 2.56 and 4 at 2.57 Å) and 6 Fe at 2.98 Å", "Fe3": "8 Ti (2 at 2.57 and 6 at 2.58 Å), 2 Ni at 2.96 Å and 4 Fe (2 at 2.98 and 2 at 3.01 Å)", "Ni": "8 Ti (4 at 2.60 and 4 at 2.61 Å) and 6 Fe (4 at 2.96 and 2 at 2.98 Å)"}, "lowest_mixture_of_other_formulas": [{"formula": "TiFe", "space_group": "Pm-3m", "share_of_atoms": 0.833, "formation_energy_eV_per_atom": -0.228, "structure_is_from": "the Materials Project"}, {"formula": "TiNi", "space_group": "Cmcm", "share_of_atoms": 0.167, "formation_energy_eV_per_atom": -0.4, "structure_is_from": "the Materials Project"}], "energy_above_that_mixture_meV_per_atom": 14}, "notes_on_the_results": {"notes": ["The relaxed crystal is itself among the listed phases, one from Alexandria."]}, "run_times": {"relaxation_and_ground_state": ["The learned potential PET-OMat, first guess at the structure, which DFT may not use (12 atoms): 6 s on 4 vCPUs (Intel Xeon).", "r²SCAN single point (12 atoms, 72 k-points, spin-polarised): 35 s on 4 vCPUs (AMD EPYC).", "r²SCAN single point (12 atoms, 270 k-points, spin-polarised, light settings): 20 s on 16 vCPUs (AMD EPYC).", "r²SCAN relaxation, 4 runs (spin-polarised): from 22 s (12 atoms, 270 k-points, 6 steps) to 45 s (24 atoms, 150 k-points, 6 steps) on 16 vCPUs (AMD EPYC), summing to 2.1 min.", "r²SCAN single point (12 atoms, 320 k-points, light settings): 12 s on 4 vCPUs (AMD EPYC).", "r²SCAN single point, 90 runs (spin-polarised): from 8 s to 78 s (both of those: 12 atoms, 320 k-points, light settings) on 16 vCPUs, summing to 31 min.", "r²SCAN single point with band energies (12 atoms, 540 k-points, bands at 244 k-points, spin-polarised): 23 s on 16 vCPUs (AMD EPYC).", "Together these used 9.1 vCPU-hours."]}}